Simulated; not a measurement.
{"formula": "Pd4Si", "space_group": "Cmmm", "property": "relaxed structure and formation energy", "method": {"name": "r²SCAN", "program": "dft", "known_error": "On alloys and other crystals with few anions or none in our tests, it missed measured formation enthalpies by 0.05 eV per atom and volumes by 1.5% on average. Its competing phases and elements may have used one too. Put on one zero, their energies agreed within 0.13 meV per atom in nine of ten, but about one magnetic run in fifty ended in another state."}, "notes": ["A learned potential took the relaxation's first steps, and DFT finished it. No distortion of lower symmetry was looked for, except any that an order of spins or orbitals brings, so the crystal may be unstable against one.", "The hull is built from a list of measured and predicted phases of these elements, in the same method. Most of those were relaxed by a learned potential and then loosely by DFT, which in a few left the potential's cell as it was.", "In our tests the cohesive energies of 22 transition metals missed by 0.4 eV per atom on average, and a compound carries its elements' errors in proportion.", "The states at the Fermi level are averaged over about 0.1 eV.", "A label such as Pd1 counts that element's sites, in the structure's order.", "The formation energy is relative to fcc Pd (ferromagnetic in r²SCAN, unlike the real metal; the moments lower it by about 10 meV per atom) and diamond Si."], "values": {"formation_energy_eV_per_atom": -0.473, "energy_above_hull_meV_per_atom": 20, "cohesive_energy_eV_per_atom": 4.69, "band_gap_eV": 0.0, "states_at_fermi_level_per_eV_per_atom": 0.37, "unenhanced_sommerfeld_coefficient_mJ_per_K2_per_mol_of_atoms": 0.86, "density_g_per_cm3": 9.95, "volume_Å3_per_atom": 15.15, "magnetic_order": "none", "dimensions_of_bonding": 3, "is_polar": false, "nearest_neighbours_Å": {"Pd–Si": 2.4}, "neighbours": {"Pd1": "2 Si at 2.44 Å (110° apart) and 9 Pd at 2.78 to 2.89 Å", "Pd2": "2 Si at 2.40 Å (107° apart) and 9 Pd at 2.78 to 2.86 Å", "Si": "8 Pd (4 at 2.40 and 4 at 2.44 Å) [cube]"}, "shortest_distances_of_other_pairs_Å": {"Si–Si": 3.87}, "lowest_mixture_of_other_formulas": [{"formula": "Pd9Si2", "space_group": "Pnma", "share_of_atoms": 0.733, "formation_energy_eV_per_atom": -0.451, "structure_is_from": "the Materials Project"}, {"formula": "Pd3Si", "space_group": "Pnma", "share_of_atoms": 0.267, "formation_energy_eV_per_atom": -0.608, "structure_is_from": "the Materials Project"}], "energy_above_that_mixture_meV_per_atom": 20}, "measured": ["Measured on Pd80Si20 (amorphous): Sommerfeld coefficient 1.29 mJ/(K²·mol of atoms) (specific heat).", "Measured on Pd80Si20 (amorphous): density 10.3 g/cm³ (298 K)."], "structure": {"cell": {"a": 3.986, "b": 9.819, "c": 3.871}, "sites": [["Pd", "4i", 0, 0.3569, 0], ["Pd", "4j", 0, 0.1452, 0.5], ["Si", "2a", 0, 0, 0]], "relaxed_in": "r²SCAN", "before_relaxation": {"source": "a calculated one from the Alexandria database", "space_group": "Cmmm", "cell": {"a": 4.025, "b": 9.897, "c": 3.913}, "sites": [["Pd", "4i", 0, 0.3568, 0], ["Pd", "4j", 0, 0.1453, 0.5], ["Si", "2a", 0, 0, 0]]}}, "notes_on_the_results": {"notes": ["Learned potentials relaxed some other structures of this formula and put them higher, and DFT didn't calculate them. The nearest is in space group R-3m, and is estimated to lie about 225 meV per atom higher.", "The relaxed crystal is itself among the listed phases, one from Alexandria.", "No lower state came from starting with parallel spins."]}, "run_times": {"relaxation_and_ground_state": ["The learned potential PET-MAD, first guess at the structure, which DFT may not use (5 atoms): 17 s on 4 vCPUs (AMD EPYC).", "r²SCAN single point, 5 runs (5 atoms): from 3 s (400 k-points, light settings) to 13 s (400 k-points, spin-polarised, light settings) on 4 vCPUs, summing to 35 s.", "r²SCAN relaxation (5 atoms, 504 k-points, 6 steps): 7 s on 4 vCPUs (AMD EPYC 9R45).", "r²SCAN single point with band energies (5 atoms, 560 k-points, bands at 462 k-points): 14 s on 4 vCPUs (Intel Xeon 6975P-C).", "Together these used 4.9 vCPU-minutes."]}}